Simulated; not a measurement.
{"formula": "KTl2NpBr6", "space_group": "P2_1/c", "property": "magnetic ground state among collinear orders", "method": {"name": "r²SCAN+U (U = 1 eV on Np)", "program": "dft", "known_error": "Our tests don't give its error for the magnetic order of a compound of Np or Pu, and it can choose the wrong order, or give one to a crystal that really has none."}, "notes": ["The moments are spins alone, and a site's is that within a sphere whose radius is about 0.4 of its atom's shortest bond.", "The values with spin–orbit coupling rest on a further run, with no atom moved and the spins started along c. All the others leave it out. A small change in an actinide's spin doesn't show that the coupling matters little.", "The moments on neptunium are the spins alone, without the orbital moment, which opposes the spin and is usually as large or larger. The real moments on neptunium, and their order, may be quite different, or they may vanish.", "This is the lowest state found from six collinear starts.", "With spin–orbit coupling a gap in r²SCAN+U is usually too narrow, so it needn't be nearer the real one than the gap without."], "caution": "Some of these results are doubtful; see the notes after them.", "structure": {"cell": {"a": 7.711, "b": 8.6, "c": 13.185, "beta": 121.24}, "sites": [["K", "2a", 0, 0, 0], ["Tl", "4e", 0.1992, 0.086, 0.7343], ["Np", "2d", 0.5, 0, 0.5], ["Br", "4e", 0.1374, 0.169, 0.4495], ["Br", "4e", 0.2583, 0.7161, 0.4192], ["Br", "4e", 0.4028, 0.0614, 0.2593]], "relaxed_in": "r²SCAN+U (U = 1 eV on Np)", "starting_structure": "a calculated one from the Alexandria database"}, "values": {"magnetic_order": "ferromagnetic", "kind_of_order_is_decided_in_this_method": false, "net_moment_μB_per_formula_unit": 4.0, "magnetisation_T": 0.12, "site_moments_μB": {"Np": 3.78}, "with_spin_orbit": {"sizes_of_spin_moments_μB": {"Np": 3.65}, "net_spin_moment_μB_per_formula_unit": 3.88}, "without_it_on_the_same_k_points": {"sizes_of_spin_moments_μB": {"Np": 3.78}, "net_spin_moment_μB_per_formula_unit": 4.0}}, "ground_state": {"method": "r²SCAN+U", "program": "dft", "energy_above_hull_meV_per_atom": 24}, "notes_on_the_results": {"notes": ["The magnetic order is undecided, since the lowest states are too close to rank with confidence. One of them has opposed spins and no net moment, and the values are for another. The spins lie 7.7 Å or more apart and hardly couple, so they would be paramagnetic at all but the lowest temperatures.", "The electrons with a U may settle in several states, and this is the lowest that a search found in this cell."]}}